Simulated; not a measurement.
{"formula": "RbBi(SeO4)2", "space_group": "P-3", "property": "refractive index and optical absorption", "method": {"name": "r²SCAN with spin–orbit coupling, by independent particles, with the shift that would give HSE06's gap without the coupling, and without excitons, local fields or phonons", "program": "dft", "known_error": "In our tests it missed 15 measured gaps of compounds of Tl, Pb or Bi by 0.4 eV on average, mostly too low, and eight refractive indices were 4% too high."}, "notes": ["Each transition is smeared by 0.1 eV, which limits how well an onset is placed.", "The remaining notes are on the crystal's structure and ground state.", "With spin–orbit coupling a gap in r²SCAN is usually too narrow, so it needn't be nearer the real one than the gap without."], "structure": {"cell": {"a": 5.294, "c": 8.829}, "sites": [["Rb", "1a", 0, 0, 0], ["Bi", "1b", 0, 0, 0.5], ["Se", "2d", "1/3", "2/3", 0.2668], ["O", "2d", "1/3", "2/3", 0.0838], ["O", "6g", 0.0486, 0.3642, 0.3322]], "relaxed_in": "r²SCAN", "starting_structure": "a calculated one, made by putting other elements into a structure from the Materials Project or the Crystallography Open Database and relaxing it with the learned potential PET-OMat"}, "values": {"refractive_index_at_long_wavelengths": 1.79, "electronic_permittivity": 3.22, "refractive_index_at_589_nm": 1.84, "refractive_index_at_589_nm_by_polarisation": {"across c": 1.82, "along c": 1.87}, "birefringence_at_long_wavelengths": 0.05, "birefringence_at_589_nm": 0.055, "abbe_number": 25, "onset_of_direct_absorption_at_1_per_μm_eV": 4.45, "onset_above_band_gap_eV": 0.06, "onset_of_direct_absorption_at_10_per_μm_eV": 4.54, "direct_absorption_at_589_nm_per_μm": 0, "efficiency_of_an_ideal_solar_cell_0.5_μm_thick_by_direct_absorption_percent": 0.0}, "ground_state": {"method": "r²SCAN", "program": "dft", "energy_above_hull_meV_per_atom": 25, "magnetic_order": "none"}, "notes_on_the_results": {"notes": ["Every transition is moved up by 0.94 eV, which without the coupling would make the least direct gap 4.89 eV, as in HSE06. The coupling narrows r²SCAN's least direct gap by 0.44 eV, to 3.51 eV, which the shift makes 4.45 eV. It narrows r²SCAN's band gap by 0.44 eV, and the same change turns the 4.83 eV in HSE06 into 4.39 eV.", "All polarisations reach 1 per μm together, at 4.45 eV.", "Up to 11 eV, the mean ε₂, smoothed by 0.1 eV, has 6 peaks, of which the lowest in energy and the most prominent are 3.7 at 4.7 eV, 2.6 at 5.8 eV, 3.7 at 6.5 eV and 3.3 at 7.6 eV.", "Without the coupling, by the same functional and shift, absorption would reach 1 per μm at 4.91 eV, which is 0.08 eV above its band gap of 4.83 eV; the spread between polarisations would be 0.18 eV; the index at 589 nm would be 1.81; the Abbe number would be 30.6; a film's efficiency would be 0.0%.", "The remaining notes are on the crystal's structure and ground state.", "The crystal lies 25 meV per atom above another structure of this formula, one built by analogy with a form of RbLaSe₂O₈, in space group P2_1/c.", "Without spin–orbit coupling, a wide gap in r²SCAN of an oxide of Bi is typically within about 10% of the measured edge of absorption."]}, "run_times": {"this_property": ["r²SCAN single point (12 atoms, 48 k-points): 7 s on 4 vCPUs (Intel Xeon 6975P-C).", "HSE06 single point with band energies (12 atoms, 24 k-points, bands at 3 k-points): 12 s on 16 vCPUs (AMD EPYC 9R45).", "r²SCAN+SOC single point with band energies (12 atoms, 48 k-points, with a search for the band edges over many further k-points): 14 s on 16 vCPUs (Intel Xeon).", "r²SCAN+SOC single point with independent-particle optics (12 atoms, 144 k-points, 3,888-point k-mesh for the optics, 190 bands): 9.0 min on 16 vCPUs (Intel Xeon).", "r²SCAN single point with independent-particle optics (12 atoms, 144 k-points, 3,888-point k-mesh for the optics, 95 bands): 1.7 min on 16 vCPUs (Intel Xeon).", "r²SCAN single point with independent-particle optics (12 atoms, 81 k-points, 95 bands, k·p interpolation between the k-points): 71 s on 4 vCPUs (Intel Xeon).", "Together these used 3.1 vCPU-hours."]}}